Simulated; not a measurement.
{"reaction": "MgCp2(CO) → MgCp2 + CO", "what": "Loss of CO from carbonylbis(cyclopentadienyl)magnesium as a neutral molecule, in the gas", "ligands": {"Cp": "cyclopentadienyl", "CO": "carbonyl"}, "about": "Each species is calculated as one uncharged molecule in vacuum, in its lowest form found, whatever its form in a real solid, liquid or vapour. Molecules are chosen to fill series, and some have never been made.", "series": ["Loss of L from MgCp2L as a neutral molecule, in the gas"], "method": {"program": "The DFT code, in Gaussian basis sets, with all electrons and scalar relativity (X2C).", "structures": "Shapes, conformers and spins were searched with the learned potential OrbMol-v2. The lowest few of each spin were then relaxed in PBE0-D3(BJ), which also gave the harmonic vibrations. That used x2c-TZVPPall on C and H, and the energies' basis on other atoms.", "energies": "Single points on those structures, each with a search for lower electronic states, in x2c-TZVPPall (quadruple zeta from K on) with added diffuse functions, and with no counterpoise correction. Open shells are unrestricted, and so is a singlet where that lowers it. Each species has the spin that is lowest in ωB97M-V, which is the main method. ωB97M(2) is a double hybrid.", "CCSD(T)": "On restricted Hartree–Fock orbitals, in x2c-TZVPPall, plus MP2's change on going to x2c-QZVPPall with added diffuse functions. Hf to Hg instead have cc-pwCVTZ-PP and cc-pwCVQZ-PP, with core potentials. The valence is correlated, with any shells just under it, and the rest is frozen. It isn't extrapolated to a complete basis.", "thermal_terms": "An ideal gas at 1 bar, of rigid rotors with PBE0-D3(BJ)'s unscaled harmonic vibrations. The entropy of modes under about 100 cm⁻¹ is damped by Grimme's formula. Only one conformer counts, so entropies and free energies of floppy molecules are rough. All the methods share these terms, and the spin–orbit shift.", "charges_and_bond_orders": "Intrinsic charges and spin populations come from the DFT code's own form of intrinsic atomic orbitals, and bond orders are Wiberg–Mayer indices in similar orbitals.", "spin_orbit_coupling": "Only degenerate radicals' first-order lowering is counted, from their PBE0 orbitals, or for a free atom from the DFT code's built-in PBE atom."}, "check_against_measurements": "This reaction counts as unchecked, as the check had too few cases like it. On 25 measured binding enthalpies of neutral ligands (mostly CO on transition metals, and amines and ethers on group 13), ωB97M-V is off by a mean of 13 kJ/mol (12%), and misses the marks that were set beforehand.", "check_of_the_search": "Of 139 random reactions that were searched again, with 2.5 times the effort and other random starts, 0 of 263 species and 2 of 32 saddles came out over 4 kJ/mol lower. The largest fall in a barrier was 41 kJ/mol (13%). The reaction enthalpies moved by a mean of 0.1 kJ/mol (0.04%). That leaves out 1 whose repeat hadn't ended.", "products_less_reactants": {"enthalpy_at_298_K_kJ_per_mol": {"ωB97M-V": 4.7, "PBE0-D3(BJ)": 5.0, "r²SCAN-D4": 5.2, "ωB97M(2)": 4.8, "CCSD(T)": 5.0}, "agreement": "The 5 values agree on its sign. They span 0 kJ/mol, or 10% of ωB97M-V's.", "its_parts_kJ_per_mol": {"ωB97M-V electronic energy": 8.6, "spin–orbit shift": 0.0, "PBE0-D3(BJ) zero-point energy": -1.7, "heating to 298 K": -2.2}, "PBE0-D3(BJ)_entropy_at_298_K_J_per_mol_K": 83, "ωB97M-V_Gibbs_energy_at_1_bar_kJ_per_mol": {"298 K": -20, "500 K": -41, "700 K": -62}, "D3(BJ)_dispersion's_part_of_PBE0's_value_kJ_per_mol": 6.3}, "the_broken_bond_in_PBE0-D3(BJ)": {"ligand": "CO", "binds": "not bonded to the centre", "distances_Å": {"Mg–C": 5.27}, "bond_order": 0.0, "ligand's_intrinsic_charge_e": -0.01, "ligand's_Bader_charge_e": -0.02, "electronic_energy_to_part_the_unrelaxed_fragments_kJ_per_mol": 9, "their_relaxation_afterwards_kJ_per_mol": {"the rest": 0, "the ligand": 0}}, "ceilings_on_the_rate": {"method": "A rough ceiling, as no path was searched: the equilibrium constant, times the rate at which the two products would rejoin if every collision of hard spheres 5 Å across did so, and at most kT/h. A barrier to rejoining, a change of spin or the need to line up makes the real rate lower, perhaps by powers of ten. It's the forward rate alone, in the high-pressure limit, so a small molecule at a reactor's pressure can be far slower, and a surface far faster. The rates aren't checked against measurements, and an error of 10 kJ/mol changes one 8-fold at 300 °C. The methods share their entropies, whose error can be tenfold too, and isn't in the spread.", "200 °C": "In every method it's at the cap that kT/h sets, 10^13.0 per s, so the energies don't limit it.", "300 °C": "In every method it's at the cap that kT/h sets, 10^13.1 per s, so the energies don't limit it.", "400 °C": "In every method it's at the cap that kT/h sets, 10^13.1 per s, so the energies don't limit it."}, "species": [{"species": "MgCp2(CO)", "name": "carbonylbis(cyclopentadienyl)magnesium", "formula": "C11H10MgO", "spin": "singlet", "starts_relaxed": {"by the learned potential": 48, "by DFT, until clearly higher": 5}, "in_PBE0-D3(BJ)": {"bonds_to_the_centre": [{"ligand": "Cp", "count": 2, "binds": "by 5 of its 5 possible donor atoms", "distances_Å": {"Mg–C": [2.324, 2.324, 2.325, 2.326, 2.327]}, "sum_of_those_bonds'_orders": 0.3, "ligand's_intrinsic_charge_e": -0.89}, {"ligand": "CO", "count": 1, "binds": "not bonded to the centre", "distances_Å": {"Mg–C": 5.27}, "bond_order": 0.0, "ligand's_intrinsic_charge_e": -0.01}], "angles_degrees": {"Cp–Mg–Cp": [180]}, "centre's_charge_e": {"intrinsic": 1.79, "Bader": 1.71}, "dipole_moment_D": 0.42, "highest_filled_level_eV": -6.42, "orbital_gap_eV": 6.09, "zero_point_energy_kJ_per_mol": 454.7, "entropy_at_298_K_J_per_mol_K": 504, "strongest_harmonic_infrared_bands_[cm⁻¹,km/mol]": [[501, 99], [797, 565], [803, 14], [1035, 80], [2230, 58]], "atoms_Å": "Mg 0.000 0.000 0.000; C -1.033 1.530 -1.415; C -0.987 0.287 -2.088; C 0.372 -0.049 -2.294; C 1.165 0.988 -1.751; C 0.297 1.964 -1.208; H -1.927 2.061 -1.124; H -1.839 -0.296 -2.403; H 0.738 -0.935 -2.792; H 2.244 1.035 -1.763; H 0.597 2.886 -0.733; C 1.232 -0.827 1.786; C 0.524 -1.909 1.213; C -0.859 -1.661 1.376; C -1.005 -0.425 2.049; C 0.287 0.090 2.303; H 2.306 -0.726 1.834; H 0.962 -2.778 0.747; H -1.662 -2.307 1.055; H -1.939 0.036 2.333; H 0.513 1.014 2.814; C -0.663 2.084 -4.795; O 0.216 2.746 -4.566"}}, {"species": "MgCp2", "name": "bis(cyclopentadienyl)magnesium", "formula": "C10H10Mg", "spin": "singlet", "starts_relaxed": {"by the learned potential": 32, "by DFT, until clearly higher": 1}, "in_PBE0-D3(BJ)": {"bonds_to_the_centre": [{"ligand": "Cp", "count": 2, "binds": "by 5 of its 5 possible donor atoms", "distances_Å": {"Mg–C": [2.323, 2.323, 2.323, 2.324, 2.324]}, "sum_of_those_bonds'_orders": 0.31, "ligand's_intrinsic_charge_e": -0.9}], "angles_degrees": {"Cp–Mg–Cp": [180]}, "centre's_charge_e": {"intrinsic": 1.79, "Bader": 1.71}, "dipole_moment_D": 0.01, "highest_filled_level_eV": -6.36, "orbital_gap_eV": 6.09, "zero_point_energy_kJ_per_mol": 439.6, "entropy_at_298_K_J_per_mol_K": 390, "strongest_harmonic_infrared_bands_[cm⁻¹,km/mol]": [[502, 90], [797, 558], [1035, 85], [1154, 8], [3247, 12]], "atoms_Å": "Mg 0.000 0.000 0.000; C 0.705 0.125 -2.211; C 1.065 1.336 -1.575; C -0.123 1.995 -1.184; C -1.218 1.192 -1.578; C -0.707 0.036 -2.212; H 1.387 -0.598 -2.632; H 2.071 1.699 -1.426; H -0.184 2.951 -0.685; H -2.263 1.426 -1.433; H -1.291 -0.767 -2.636; C 0.603 0.013 2.243; C 1.249 -1.086 1.632; C 0.253 -1.985 1.184; C -1.008 -1.440 1.519; C -0.792 -0.205 2.173; H 1.090 0.864 2.696; H 2.316 -1.222 1.536; H 0.426 -2.927 0.686; H -1.968 -1.894 1.321; H -1.558 0.448 2.564"}}, {"species": "CO", "name": "carbon monoxide", "formula": "CO", "smiles": "[C-]#[O+]", "spin": "singlet"}], "notes_on_the_results": {"remarks": ["In the lowest form found, CO is only loosely held, over 1.3 times the sum of the covalent radii from the centre."]}, "run_times": ["search over shapes, conformers and spins, with the learned potential OrbMol-v2, 3 runs (2 to 23 atoms): 11 to 224 s each on 4 vCPUs (AMD EPYC, Intel Xeon).", "PBE0-D3(BJ) relaxations and vibrations, in the DFT code, 2 runs (21 to 23 atoms): 76 to 1,402 s each on 8 vCPUs (AMD EPYC, Intel Xeon).", "single points in four functionals, with PBE0's charges and bond orders, in the DFT code, 2 runs (21 to 23 atoms): 90 to 169 s each on 8 vCPUs (AMD EPYC).", "PBE0-D3(BJ) relaxations and vibrations, in the DFT code (2 atoms): 6 s on 4 vCPUs (AMD EPYC).", "single points in four functionals, with PBE0's charges and bond orders, in the DFT code (2 atoms): 9 s on 4 vCPUs (AMD EPYC).", "CCSD(T) in a triple-zeta basis, and MP2 in a quadruple-zeta one, in the DFT code (23 atoms): 33 s on one H200.", "CCSD(T) in a triple-zeta basis, and MP2 in a quadruple-zeta one, in the DFT code (21 atoms): 328 s on 32 vCPUs (AMD EPYC).", "CCSD(T) in a triple-zeta basis, and MP2 in a quadruple-zeta one, in the DFT code (2 atoms): 3 s on 4 vCPUs (AMD EPYC).", "PBE0-D3(BJ) single points of the two unrelaxed fragments, in the DFT code (21 atoms): 10 s on 8 vCPUs (AMD EPYC)."]}